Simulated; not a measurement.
{"formula": "Li6Sb2S7", "space_group": "C2/m", "property": "orbital make-up of the electronic states", "method": {"name": "r²SCAN, with Löwdin's projections of the states", "program": "our DFT code", "known_error": "In our tests on 61 crystals, our DFT code and VASP agreed within 0.05 eV on a centre and 1 point on a share nine times in ten, but another choice of orbitals often changes a share by 10 to 60% of itself, and typically moves a centre by 0.1 eV, or by 0.3 for an early metal's d and 0.7 for a metal's p."}, "notes": ["Our DFT code projects the states on free atoms' orbitals, made orthogonal by Löwdin's method, and our own script averages over energy, so counts and shares are approximate.", "A shell's centre is the mean energy of the middle 80% of its filled states, over all its element's atoms, and its marks are the means around their 10% and 90% points. Its count includes its share of the bonds, so a formally empty shell has one too.", "Energies are from the Fermi level, and states are counted down to −17 eV. A shell may have gaps between its marks, so its centre is a mean and needn't be a level. Weight in a distant band can pull a mark far out, and the centre too.", "Densities of states are of both spins, and are converged to about 5%, except beside narrow peaks and in dips. Those at the Fermi level are averaged over about 0.1 eV, so beside a steep edge they take in its tail.", "The rest of the states lies in shells that aren't named, such as most elements' outer s, or in no orbital, as between the atoms. Most metals' empty p shells aren't projected on, so their neighbours' counts and shares take in part of that weight.", "These states are calculated without spin–orbit coupling, which would split Sb 5p."], "structure": {"cell": {"a": 12.664, "b": 7.545, "c": 6.478, "beta": 109.83}, "sites": [["Li", "4i", 0.3493, 0, 0.2494], ["Li", "8j", 0.1406, 0.2197, 0.2733], ["Sb", "4i", 0.1275, 0, 0.7474], ["S", "2a", 0, 0, 0], ["S", "4e", 0.25, 0.25, 0], ["S", "4h", 0, 0.2398, 0.5], ["S", "4i", 0.2608, 0, 0.5425]], "relaxed_in": "r²SCAN", "starting_structure": "a calculated one from the Alexandria database"}, "values": {"filled_shells": {"Sb 5s": {"electrons_per_atom": 1.6, "centre_eV": -9.56, "lower_mark_eV": -14.4, "upper_mark_eV": -2.3}, "Sb 5p": {"electrons_per_atom": 2.4, "centre_eV": null, "lower_mark_eV": null, "upper_mark_eV": -2.7}, "S 3p": {"electrons_per_atom": 5.0, "centre_eV": -2.62, "lower_mark_eV": -5.3, "upper_mark_eV": -1.2}}, "states_at_the_fermi_level_per_eV_per_atom": 0.062, "mean_states_per_eV_per_atom_in_ranges_from_the_fermi_level": {"−1.5 to 0 eV": 0.34, "−0.3 to 0 eV": 0.065, "0 to 0.3 eV": 0.077, "0 to 1.5 eV": 0.089}, "shares_at_the_fermi_level_percent": {"S 3p": 61, "Sb 5s": 22, "Sb 5p": 9, "the rest": 8}, "states_at_the_fermi_level_per_eV_per_atom_of_its_element": {"Sb 5s": 0.1, "Sb 5p": 0.044, "S 3p": 0.082}}, "ground_state": {"method": "r²SCAN", "program": "our DFT code", "energy_above_hull_meV_per_atom": 66, "magnetic_order": "none"}, "notes_on_the_results": {"notes": ["Part of Sb 5p lies far down, among the s bands, which pull its lower mark down to −13.0 eV, and can pull its centre too, which comes out at −6.25 eV, so neither is given as a value.", "Within 1.5 eV of the Fermi level the density of states, per eV and atom and averaged over about 0.1 eV, is highest (0.74) at −1.40 eV. Within 1.5 eV of the Fermi level it is lowest (0.000) at the upper end of that range."]}, "run_times": {"this_property": ["Our DFT code, r²SCAN single point with density of states (15 atoms, 6×6×6 k-mesh, 11×11×11 k-mesh for the density of states): 47 s on 16 vCPUs (Intel Xeon)."]}}